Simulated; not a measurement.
{"formula": "Li3AsO4·8H2O", "space_group": "P1", "property": "refractive index and optical absorption", "method": {"name": "r²SCAN+rVV10 by independent particles, moved to HSE06's gap, without excitons, local fields, phonons or spin–orbit coupling", "program": "dft", "known_error": "In our tests on 54 crystals with direct gaps over 1.2 eV, it missed the refractive index measured below the gap by 3% on average, while Abbe numbers were about a quarter too high, and absorption near the edge was often only half the measured."}, "notes": ["Local fields would lower the index and the absorption most for light polarised perpendicular to its chains.", "The onsets share the error of HSE06's gap. In our tests on 19 crystals other than halides to which it gave over 6 eV, HSE06 missed the measured gap, mostly an edge of absorption, by 0.65 eV on average, and was usually too narrow.", "The remaining notes are on the crystal's structure and ground state.", "The gap in r²SCAN+rVV10 is typically 20 to 30% too narrow, by our tests."], "structure": {"cell": {"a": 5.854, "b": 6.433, "c": 7.211, "alpha": 88.74, "beta": 89.5, "gamma": 89}, "sites": [["Li", "1a", 0, 0, 0], ["Li", "1a", 0.0887, 0.6158, 0.4812], ["Li", "1a", 0.5014, 0.1078, 0.77], ["H", "1a", 0.0382, 0.5798, 0.8375], ["H", "1a", 0.0477, 0.0007, 0.3847], ["H", "1a", 0.1162, 0.0331, 0.6745], ["H", "1a", 0.1201, 0.2531, 0.7655], ["H", "1a", 0.2482, 0.2021, 0.2174], ["H", "1a", 0.2496, 0.6772, 0.0553], ["H", "1a", 0.4997, 0.4813, 0.6496], ["H", "1a", 0.502, 0.8387, 0.4994], ["H", "1a", 0.5384, 0.4835, 0.8709], ["H", "1a", 0.5421, 0.0737, 0.4308], ["H", "1a", 0.6124, 0.0902, 0.0879], ["H", "1a", 0.615, 0.8553, 0.0226], ["H", "1a", 0.8476, 0.4641, 0.7307], ["H", "1a", 0.8478, 0.9277, 0.5138], ["H", "1a", 0.9955, 0.292, 0.2434], ["H", "1a", 0.9972, 0.6393, 0.1327], ["As", "1a", 0.5821, 0.4925, 0.271], ["O", "1a", 0.0118, 0.4981, 0.725], ["O", "1a", 0.0152, 0.9113, 0.4954], ["O", "1a", 0.0847, 0.7127, 0.0335], ["O", "1a", 0.0836, 0.1666, 0.2046], ["O", "1a", 0.1668, 0.106, 0.7869], ["O", "1a", 0.4207, 0.5958, 0.4434], ["O", "1a", 0.5175, 0.2378, 0.2533], ["O", "1a", 0.5195, 0.6176, 0.0678], ["O", "1a", 0.5661, 0.9734, 0.5367], ["O", "1a", 0.5679, 0.4033, 0.7564], ["O", "1a", 0.6651, -0.0023, 0.9859], ["O", "1a", 0.865, 0.5107, 0.3108]], "relaxed_in": "r²SCAN+rVV10", "starting_structure": "a guess, made by putting other elements into another crystal's structure, and relaxing or resizing it with learned potentials"}, "values": {"refractive_index_at_long_wavelengths": 1.49, "electronic_permittivity": 2.23, "refractive_index_at_589_nm": 1.5, "birefringence_at_long_wavelengths": 0.008, "birefringence_at_589_nm": 0.008, "abbe_number": 70, "onset_of_direct_absorption_at_1_per_μm_eV": 7.18, "onset_above_band_gap_eV": 0.7, "onset_of_direct_absorption_at_10_per_μm_eV": 7.55, "direct_absorption_at_589_nm_per_μm": 0, "efficiency_of_an_ideal_solar_cell_0.5_μm_thick_by_direct_absorption_percent": 0.0}, "ground_state": {"method": "r²SCAN+rVV10", "program": "dft", "energy_above_hull_meV_per_atom": 0, "magnetic_order": "none"}, "notes_on_the_results": {"notes": ["Every transition is moved up by 1.35 eV, which makes the least direct gap 6.52 eV, as in HSE06. The band gap in HSE06 is 6.47 eV, and without phonons nothing is absorbed between the two.", "The transition across r²SCAN+rVV10's least direct gap, at Γ, is weak: its Kane energy 2|p|²/m is 0.02 eV, as a mean over polarisations. The first transition at that point whose mean Kane energy is 1 eV or more lies 0.68 eV higher.", "Direct absorption that is under 1 per μm, but can still matter in a thick piece, begins at the least direct gap of 6.52 eV.", "The polarisations' onsets lie close together: their spread, from where one reaches 1 per μm to where all do, is 0.05 eV.", "Up to 14 eV, the mean ε₂, smoothed by 0.1 eV, has peaks of 1.3 at 8.4 eV and 1.6 at 10.8 eV."]}, "run_times": {"this_property": ["HSE06 single point with band energies (32 atoms, 24 k-points, bands at 4 k-points): 23 s on 16 vCPUs (Intel Xeon).", "r²SCAN+rVV10 single point with independent-particle optics (32 atoms, 64 k-points, 127 bands, k·p interpolation between the k-points): 36 s on 16 vCPUs (Intel Xeon).", "r²SCAN+rVV10 single point with independent-particle optics (32 atoms, 64 k-points, 1 k-point for the optics, 50 empty bands): 22 s on 16 vCPUs (AMD EPYC).", "Together these used 22 vCPU-minutes."]}}